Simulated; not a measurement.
{"formula": "Ca2(Se2O5)(SeO3)", "space_group": "P-1", "property": "quasiparticle band gap", "method": {"name": "G₀W₀ from r²SCAN, without phonons or spin–orbit coupling, but for the values that name the coupling", "program": "dft", "known_error": "In our tests on 25 oxides such as SnO₂, CaO and LaAlO₃, G₀W₀ from r²SCAN missed 12 measured band gaps by 0.4 eV on average, either way, and lay 0.3 above 13 edges of absorption."}, "notes": ["For the gap with spin–orbit coupling, each band edge is moved as the coupling moves it in r²SCAN.", "Excitons absorb light below this gap: by some tens of meV in a covalent semiconductor, by up to several tenths of an eV in an oxide, and by 1 to 4 eV where molecular ions or separate groups, such as NO₂⁻ or VO₄³⁻, hold them.", "The DFT code gives the quasiparticle levels, and our own scripts extrapolate them in plane waves and k-points and interpolate them onto a denser mesh of k-points.", "Coordinates of k are in the reciprocal axes of the conventional cell."], "values": {"band_gap_eV": 6.15, "gap_type": "indirect, but nearly direct", "valence_top_at": "zone-boundary point k = (0.5, 0, −0.5)", "conduction_bottom_at": "zone-boundary point k = (0, 0.5, 0)", "least_direct_gap_eV": 6.2, "least_direct_gap_at": "Γ", "numerical_error_eV": 0.07, "quasiparticle_weight_at_valence_top": 0.78, "quasiparticle_weight_at_conduction_bottom": 0.82, "gap_between_the_same_states_in_r²SCAN_eV": 3.96, "gap_between_the_same_states_with_bare_exchange_eV": 12.4, "band_gap_with_spin_orbit_eV": 6.15, "least_direct_gap_with_spin_orbit_eV": 6.2}, "structure": {"cell": {"a": 5.521, "b": 8.255, "c": 8.725, "alpha": 92.8, "beta": 95.91, "gamma": 97.33}, "sites": [["Ca", "2i", 0.2079, 0.3392, 0.0381], ["Ca", "2i", 0.258, 0.5442, 0.6525], ["Se", "2i", 0.225, 0.1774, 0.4207], ["Se", "2i", 0.2734, 0.9435, 0.8177], ["Se", "2i", 0.3242, 0.6899, 0.2396], ["O", "2i", 0.0054, 0.0222, 0.3112], ["O", "2i", 0.0484, 0.3147, 0.4782], ["O", "2i", 0.0484, 0.5733, 0.1788], ["O", "2i", 0.1819, 0.7547, 0.8702], ["O", "2i", 0.2486, 0.0731, 0.9628], ["O", "2i", 0.3674, 0.2668, 0.2798], ["O", "2i", 0.4114, 0.6267, 0.4159], ["O", "2i", 0.4903, 0.4178, 0.86]], "relaxed_in": "r²SCAN", "starting_structure": "a calculated one from the Materials Project"}, "ground_state": {"method": "r²SCAN", "program": "dft", "energy_above_hull_meV_per_atom": 0, "band_gap_eV": 3.94, "magnetic_order": "none"}, "notes_on_the_results": {"notes": ["Other k-points, in another valley or along a flat band, lie so near an edge in energy that whether the gap is direct is too close to tell. Taken at face value, the valence band is about as high at a point near k = (0.29, 0.11, 0.4) as at the zone-boundary point k = (0.5, 0, −0.5), and the conduction band is about as high at Γ as at the zone-boundary point k = (0, 0.5, 0).", "On 16 k-points, with the screening and the empty bands cut off at 100 eV, G₀W₀'s gap is an unconverged 5.88 eV. Extrapolating the mesh, from 8 and 16 points, changes that by 0.00 eV. Extrapolating the basis, by runs with harder PAW files and cutoffs of up to 260 eV on a coarser mesh, and by a remainder that is fitted to higher cutoffs in small cells, changes it by +0.28 eV. The numerical error is about ±0.07 eV, mostly from the basis.", "Spin–orbit coupling changes r²SCAN's gap by under 0.02 eV."]}, "run_times": {"this_property": ["G₀W₀@r²SCAN quasiparticle energies with their ground state, 2 runs (26 atoms): 20 s (8 k-points, 1,005 bands, 100 eV screening cutoff) and 34 s (2 k-points, 2,000 bands, 165 eV screening cutoff) on 16 vCPUs (AMD EPYC).", "G₀W₀@r²SCAN quasiparticle energies with their ground state, 2 runs (26 atoms): 22 s (16 k-points, 1,005 bands, 100 eV screening cutoff) and 66 s (2 k-points, 3,843 bands, 260 eV screening cutoff) on 60 vCPUs (Intel Xeon).", "G₀W₀@r²SCAN quasiparticle energies with their ground state, 2 runs (26 atoms, 2 k-points): 27 s (1,005 bands, 100 eV screening cutoff) and 58 s (1,072 bands, 105 eV screening cutoff) on 4 vCPUs (AMD EPYC).", "r²SCAN single point with band energies (26 atoms, 24 k-points, bands at 6 k-points): 8 s on 16 vCPUs (AMD EPYC).", "r²SCAN single point with band energies (26 atoms, 24 k-points, bands at 3 k-points): 14 s on 4 vCPUs (AMD EPYC).", "r²SCAN+SOC single point with band energies (26 atoms, 24 k-points, with a search for the band edges over many further k-points): 28 s on 16 vCPUs (AMD EPYC).", "Together these used 2.0 vCPU-hours."]}}